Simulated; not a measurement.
{"material": "amorphous Ta₀.₉Y₀.₁O₂.₄ on GaN", "family": "amorphous insulators on GaN and silicon carbide", "design": {"channel": "GaN", "host": "Ta", "guest": "Y", "share": 0.1, "nitrogen": 0}, "what": "one cell of amorphous Ta₀.₉Y₀.₁O₂.₄", "formula": "Ta27Y3O72", "method": "Quenched from the melt with the learned potential PET-MAD, which also gave the vibrations, and relaxed with its cell in r²SCAN (our DFT code). The gap with vibrations is from one snapshot, so its difference from the gap at rest is noisy. A gap is at Γ. It passes over one filled level for every 20 anions, and up to as many empty ones that are spread over fewer than ten atoms. The optical permittivity is from r²SCAN in VASP.", "check_against_measurements": {"summary": "Barriers for holes were compared with 18 photoemission values from three groups, mostly of simple oxides on GaN. A change of insulator within one group's values was 0.63 eV off, against 1.03 eV for predicting no change, but among the metal oxides alone it was hardly better than predicting no change. Barriers for electrons failed the same check (1.6 eV off, no better than no change), and oxynitrides, the interface's own dipole and the other properties are unchecked.", "properties": {"barrier for holes": {"bar": "missed, with an error in a change of 0.63 eV, where 0.5 was allowed and predicting no change gives 1.03", "least_change_taken_as_resolved": "0.65 eV"}}, "failed": {"barrier for electrons": "an error in a change of 1.63 eV, against a bar of 0.50 and 1.60 for predicting no change"}}, "known_limit": "Against 12 measured cases on GaN and SiC, ten of this method's conduction edges were within about 0.8 eV, as often high as low. MgO's was about 3 eV too low, and that of an oxide of Al and Ti 1.5 eV too high. So a change in the barrier for electrons between insulators was no better than predicting none.", "caveats": ["By our own rule, a cell is partly crystallised if its cations' strongest Bragg peak is over half a perfect crystal's. Glassy ones have 0.15 to 0.4 of it, and some lie between.", "The hybrid's gaps of these glasses can miss those of real films by about 2 eV either way. Silica's is 9.9 eV against a measured 8.9 (Afanas'ev and Stesmans, 2000), and MgO's barriers on GaN are 2.3 eV for holes and 0.1 for electrons, against a measured 1.2 and 2.8 (Supardan and colleagues, 2019)."], "quench_ps": 14.1, "partly_crystallised": false, "density_g_cm3": 6.776, "optical_permittivity_zz": 3.999, "gap_ev": {"r2scan": 3.845, "hse06": 4.885, "dielectric_dependent_pbe0": 5.651, "dielectric_dependent_pbe0_with_vibrations": 5.283}, "cations": {"Ta": {"anions_around": 5.63, "median_bond_angstrom": 1.939}, "Y": {"anions_around": 6.333, "median_bond_angstrom": 2.308}}, "largest_force_left_ev_angstrom": 0.061, "structure_from_learned_potential": {"lattice_angstrom": [[11.575, 0.0, 0.0], [0.0, 11.575, 0.0], [0.0, 0.0, 11.575]], "sites_fractional": [["O", 0.6413, 0.0469, 0.2287], ["Ta", 0.0786, 0.3717, 0.51], ["Ta", 0.5378, 0.185, 0.2791], ["Ta", 0.0622, 0.3986, 0.1916], ["O", 0.0201, 0.5596, 0.5036], ["O", 0.9411, 0.5227, 0.1955], ["O", 0.1426, 0.4147, 0.6541], ["Ta", 0.1689, 0.0562, 0.4939], ["Ta", 0.8124, 0.661, 0.8286], ["O", 0.4983, 0.5417, 0.4421], ["O", 0.9438, 0.7566, 0.7616], ["O", 0.4098, 0.051, 0.202], ["Ta", 0.0054, 0.6653, 0.6456], ["Ta", 0.6352, 0.8977, 0.7045], ["O", 0.3382, 0.0181, 0.5687], ["O", 0.2834, 0.237, 0.0516], ["O", 0.7811, 0.5856, 0.4079], ["O", 0.362, 0.4616, 0.6019], ["Ta", 0.8669, 0.9501, 0.9303], ["O", 0.8813, 0.5717, 0.9371], ["Ta", 0.2646, 0.6378, 0.1461], ["Ta", 0.4973, 0.6118, 0.9116], ["O", 0.4046, 0.5806, 0.7885], ["O", 0.4965, 0.9837, 0.7511], ["O", 0.281, 0.06, 0.8821], ["O", 0.2387, 0.2161, 0.7511], ["O", 0.4775, 0.2237, 0.6199], ["O", 0.5414, 0.4655, 0.982], ["O", 0.3056, 0.8555, 0.7308], ["Ta", 0.7908, 0.3848, 0.6641], ["O", 0.1326, 0.2575, 0.2364], ["O", 0.2412, 0.0756, 0.3471], ["Ta", 0.0025, 0.8674, 0.3873], ["O", 0.0121, 0.9803, 0.8536], ["O", 0.462, 0.2689, 0.8759], ["O", 0.7534, 0.9515, 0.8079], ["O", 0.7121, 0.2735, 0.5915], ["Ta", 0.2644, 0.1647, 0.2039], ["O", 0.885, 0.32, 0.794], ["O", 0.3205, 0.6202, 0.2977], ["O", 0.2943, 0.6773, 0.5414], ["O", 0.9776, 0.7803, 0.5309], ["Ta", 0.1406, 0.886, 0.0996], ["O", 0.9268, 0.3598, 0.567], ["O", 0.9787, 0.7082, 0.3108], ["O", 0.9996, 0.4007, 0.3523], ["Ta", 0.336, 0.5519, 0.4491], ["O", 0.1866, 0.0387, 0.1143], ["O", 0.4004, 0.8557, 0.4067], ["Ta", 0.6091, 0.0629, 0.0488], ["O", 0.77, 0.3285, 0.0056], ["O", 0.2616, 0.4186, 0.8637], ["Y", 0.6393, 0.6688, 0.5153], ["O", 0.5093, 0.0906, 0.4198], ["O", 0.5682, 0.2186, 0.1132], ["O", 0.8229, 0.7838, 0.9409], ["O", 0.9834, 0.8838, 0.0545], ["O", 0.0029, 0.3492, 0.0535], ["O", 0.7674, 0.7482, 0.1795], ["Ta", 0.4115, 0.897, 0.2542], ["O", 0.7125, 0.7543, 0.6766], ["O", 0.1065, 0.8801, 0.2622], ["O", 0.8636, 0.9133, 0.3206], ["O", 0.6512, 0.004, 0.589], ["O", 0.6809, 0.4964, 0.6027], ["Ta", 0.9113, 0.2672, 0.9414], ["Ta", 0.9273, 0.5656, 0.3627], ["Ta", 0.7117, 0.8736, 0.2571], ["O", 0.1904, 0.4885, 0.1548], ["O", 0.2986, 0.8107, 0.1747], ["O", 0.3801, 0.6195, 0.0407], ["Ta", 0.6182, 0.323, 0.9374], ["O", 0.3867, 0.255, 0.2717], ["O", 0.5455, 0.8406, 0.1969], ["Ta", 0.134, 0.0862, 0.8064], ["O", 0.671, 0.3747, 0.7993], ["Ta", 0.3357, 0.8378, 0.5695], ["O", 0.4747, 0.7795, 0.8984], ["O", 0.5015, 0.8108, 0.6032], ["Ta", 0.3746, 0.9101, 0.8772], ["O", 0.6066, 0.2999, 0.3588], ["O", 0.1845, 0.8821, 0.4966], ["Ta", 0.3068, 0.2601, 0.8907], ["O", 0.6647, 0.8125, 0.3933], ["O", 0.2471, 0.8576, 0.9662], ["O", 0.1519, 0.6302, 0.7157], ["O", 0.8815, 0.5626, 0.6958], ["O", 0.4801, 0.9879, 0.9881], ["O", 0.651, 0.6293, 0.8593], ["Y", 0.9181, 0.6894, 0.0888], ["O", 0.0208, 0.0234, 0.4386], ["O", 0.874, 0.1134, 0.9703], ["O", 0.6484, 0.1508, 0.922], ["Ta", 0.2612, 0.5038, 0.7243], ["Y", 0.5586, 0.3709, 0.5298], ["Ta", 0.4933, 0.0764, 0.5798], ["O", 0.1113, 0.0534, 0.6526], ["O", 0.0678, 0.2059, 0.8919], ["O", 0.1364, 0.224, 0.4984], ["O", 0.7381, 0.9605, 0.0519], ["O", 0.1221, 0.7031, 0.096], ["O", 0.2162, 0.4454, 0.4253]]}, "structure_after_r2scan": {"lattice_angstrom": [[11.189, 0.272, 0.063], [0.272, 11.801, 0.121], [0.063, 0.121, 11.709]], "sites_fractional": [["O", 0.6542, 0.0533, 0.232], ["Ta", 0.0905, 0.3735, 0.5056], ["Ta", 0.5413, 0.1877, 0.2784], ["Ta", 0.0669, 0.4091, 0.1865], ["O", 0.0286, 0.5582, 0.5046], ["O", 0.9443, 0.5354, 0.1971], ["O", 0.1559, 0.4097, 0.6462], ["Ta", 0.1651, 0.061, 0.4824], ["Ta", 0.8209, 0.662, 0.8385], ["O", 0.5066, 0.5433, 0.4412], ["O", 0.9486, 0.7535, 0.7625], ["O", 0.427, 0.0643, 0.1782], ["Ta", 0.0042, 0.6619, 0.6458], ["Ta", 0.6361, 0.8958, 0.707], ["O", 0.3323, 0.0128, 0.5611], ["O", 0.2833, 0.2298, 0.0452], ["O", 0.7839, 0.5901, 0.415], ["O", 0.3762, 0.4649, 0.6051], ["Ta", 0.8601, 0.9566, 0.9304], ["O", 0.9029, 0.582, 0.9481], ["Ta", 0.2698, 0.6462, 0.1536], ["Ta", 0.4997, 0.602, 0.917], ["O", 0.4039, 0.5679, 0.7984], ["O", 0.4893, 0.9794, 0.7444], ["O", 0.2771, 0.0536, 0.873], ["O", 0.237, 0.2094, 0.7365], ["O", 0.4777, 0.2133, 0.6], ["O", 0.5303, 0.4525, 0.9825], ["O", 0.2894, 0.8618, 0.7283], ["Ta", 0.7946, 0.3813, 0.6696], ["O", 0.1329, 0.2625, 0.2332], ["O", 0.2627, 0.0494, 0.3313], ["Ta", 0.0062, 0.8697, 0.3946], ["O", 0.0082, 0.9834, 0.8425], ["O", 0.4497, 0.2676, 0.8655], ["O", 0.751, 0.9561, 0.8027], ["O", 0.7229, 0.2717, 0.5972], ["Ta", 0.267, 0.1676, 0.1933], ["O", 0.8966, 0.3278, 0.8017], ["O", 0.3123, 0.6279, 0.3062], ["O", 0.2899, 0.6795, 0.5446], ["O", 0.9717, 0.7773, 0.5332], ["Ta", 0.1411, 0.8917, 0.0988], ["O", 0.936, 0.3618, 0.569], ["O", 0.9878, 0.7143, 0.3198], ["O", 0.0122, 0.4121, 0.3502], ["Ta", 0.3407, 0.5562, 0.4538], ["O", 0.1904, 0.0377, 0.1153], ["O", 0.3922, 0.852, 0.4089], ["Ta", 0.5878, 0.0574, 0.0611], ["O", 0.7656, 0.3212, 0.0036], ["O", 0.2432, 0.4086, 0.8613], ["Y", 0.6383, 0.6663, 0.5264], ["O", 0.5029, 0.075, 0.4055], ["O", 0.5671, 0.2236, 0.1164], ["O", 0.8191, 0.7893, 0.9394], ["O", 0.9793, 0.892, 0.0487], ["O", 0.0047, 0.3528, 0.0541], ["O", 0.7664, 0.7635, 0.1912], ["Ta", 0.3863, 0.9205, 0.268], ["O", 0.7092, 0.7486, 0.6899], ["O", 0.0953, 0.8848, 0.2572], ["O", 0.8546, 0.9164, 0.3437], ["O", 0.6516, 0.9922, 0.5825], ["O", 0.6806, 0.4919, 0.6091], ["Ta", 0.9172, 0.2676, 0.9462], ["Ta", 0.9348, 0.574, 0.3649], ["Ta", 0.7025, 0.8791, 0.2767], ["O", 0.1979, 0.4968, 0.1531], ["O", 0.3, 0.818, 0.1801], ["O", 0.3951, 0.6312, 0.0514], ["Ta", 0.6094, 0.3105, 0.9369], ["O", 0.3793, 0.2515, 0.2763], ["O", 0.5359, 0.8711, 0.2148], ["Ta", 0.1315, 0.0805, 0.7919], ["O", 0.6674, 0.3597, 0.7996], ["Ta", 0.3289, 0.8351, 0.5729], ["O", 0.4785, 0.769, 0.8788], ["O", 0.4958, 0.8076, 0.6051], ["Ta", 0.3757, 0.9022, 0.8732], ["O", 0.6054, 0.294, 0.365], ["O", 0.1717, 0.8853, 0.4913], ["Ta", 0.2906, 0.2507, 0.8794], ["O", 0.6561, 0.809, 0.4074], ["O", 0.2467, 0.8552, 0.9667], ["O", 0.1539, 0.6221, 0.719], ["O", 0.8831, 0.5636, 0.7029], ["O", 0.4765, 0.9719, 0.9806], ["O", 0.6617, 0.6122, 0.8737], ["Y", 0.9178, 0.703, 0.0923], ["O", 0.0197, 0.034, 0.4198], ["O", 0.8748, 0.1163, 0.965], ["O", 0.6295, 0.1429, 0.932], ["Ta", 0.2651, 0.4969, 0.7272], ["Y", 0.561, 0.3677, 0.5324], ["Ta", 0.4907, 0.0677, 0.5652], ["O", 0.1028, 0.0613, 0.6361], ["O", 0.0804, 0.1982, 0.8923], ["O", 0.1514, 0.2252, 0.4794], ["O", 0.7298, 0.9653, 0.0461], ["O", 0.1232, 0.7119, 0.1015], ["O", 0.2342, 0.4431, 0.4272]]}, "run_times": ["r²SCAN and HSE06 on the channel's crystal in our DFT code (4 atoms): 11 s on 16 vCPUs (Intel Xeon).", "melt, quench and vibrations of the glass with PET-MAD, 6 runs (102 atoms): 2,096 to 2,597 s each on 4 vCPUs (AMD EPYC).", "r²SCAN relaxation of the glass in our DFT code, 6 runs (102 atoms): 348 to 755 s each on 16 vCPUs (AMD EPYC).", "levels of the glass in our DFT code, once with HSE06 and twice with dielectric-dependent PBE0, 6 runs (102 atoms): 241 to 563 s each on 16 vCPUs (AMD EPYC).", "melt and quench of the insulator on the channel with PET-MAD, 10 runs (279 atoms): 862 to 1,894 s each on 16 vCPUs (AMD EPYC, Intel Xeon).", "r²SCAN relaxation of the stack in our DFT code, 10 runs (369 atoms): 432 to 1,360 s each on 16 vCPUs (AMD EPYC, Intel Xeon)."]}